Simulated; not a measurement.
{"formula": "CsRbCdBr4", "space_group": "P2_1/m", "property": "orbital make-up of the electronic states", "method": {"name": "r²SCAN+rVV10, with Löwdin's projections of the states", "program": "our DFT code", "known_error": "In our tests on 61 crystals, our DFT code and VASP agreed within 0.05 eV on a centre and 1 point on a share nine times in ten, but another choice of orbitals often changes a share by 10 to 60% of itself, and typically moves a centre by 0.1 eV, or by 0.3 for an early metal's d and 0.7 for a metal's p."}, "notes": ["Our DFT code projects the states on free atoms' orbitals, made orthogonal by Löwdin's method, and our own script averages over energy, so counts and shares are approximate.", "A shell's centre is the mean energy of the middle 80% of its filled states, over all its element's atoms, and its marks are the means around their 10% and 90% points. Its count includes its share of the bonds, so a formally empty shell has one too.", "In our tests against measurement (in arXiv:1505.05245 and arXiv:2007.11150), r²SCAN put the d states of Zn and Cd 1.6 to 3.2 eV too high.", "Energies are from the valence-band top, and states are counted down to −17 eV. A shell may have gaps between its marks, so its centre is a mean and needn't be a level. Weight in a distant band can pull a mark far out, and the centre too.", "The shares of the highest filled and the lowest empty state are means over any states that are degenerate with them. Those within 0.3 eV can differ, since a flatter band nearby can outweigh that state.", "The empty d shell of Cs isn't projected on, so the other atoms' shares take in part of that weight.", "These states are calculated without spin–orbit coupling, which would split Br 4p, Cs 5p and Rb 4p.", "The remaining notes are on the crystal's structure and ground state.", "The gap of a halide in r²SCAN+rVV10 is typically 25 to 35% too narrow, by our tests."], "caution": "Some of these results are doubtful; see the notes after them.", "values": {"filled_shells": {"Cs 5p": {"electrons_per_atom": 6.0, "centre_eV": -6.72, "lower_mark_eV": -6.8, "upper_mark_eV": -6.7}, "Rb 4p": {"electrons_per_atom": 6.0, "centre_eV": -9.37, "lower_mark_eV": -9.4, "upper_mark_eV": -9.3}, "Cd 4d": {"electrons_per_atom": 10.0, "centre_eV": -7.13, "lower_mark_eV": -7.2, "upper_mark_eV": -6.8}, "Br 4p": {"electrons_per_atom": 5.7, "centre_eV": -1.13, "lower_mark_eV": -2.4, "upper_mark_eV": -0.5}}, "shares_within_0.3_eV_of_the_valence_band_top_percent": {"Br 4p": 96, "Cd 4d": 2, "the rest": 1}, "shares_within_0.3_eV_of_the_conduction_band_bottom_percent": {"Br 4p": 17, "the rest": 83}, "shares_of_the_highest_filled_state_percent": {"Br 4p": 97, "Cd 4d": 2, "the rest": 1}, "shares_of_the_lowest_empty_state_percent": {"Br 4p": 14, "the rest": 86}}, "structure": {"cell": {"a": 7.099, "b": 7.664, "c": 10.366, "beta": 111.55}, "sites": [["Cs", "2e", 0.1953, 0.25, 0.4125], ["Rb", "2e", 0.3083, 0.25, 0.9657], ["Cd", "2e", 0.6935, 0.25, 0.7864], ["Br", "2e", 0.8793, 0.25, 0.0553], ["Br", "2e", 0.9216, 0.25, 0.6436], ["Br", "4f", 0.5488, 0.016, 0.2713]], "relaxed_in": "r²SCAN+rVV10", "starting_structure": "a calculated one from the Alexandria database"}, "ground_state": {"method": "r²SCAN+rVV10", "program": "our DFT code", "energy_above_hull_meV_per_atom": 30, "magnetic_order": "none"}, "notes_on_the_results": {"notes": ["The highest energy at which Cs 5p holds most of the states is −6.66 eV, and the next band begins 3.10 eV above that. The highest energy at which Rb 4p holds most of the states is −9.26 eV, and the next band begins 2.00 eV above that.", "The rest of the states lies in shells that aren't named, such as most elements' outer s, or in no orbital, as between the atoms. At the conduction-band bottom it is so large that the named shells are a poor description. Most metals' empty p shells aren't projected on, so their neighbours' counts and shares take in part of that weight."]}, "run_times": {"this_property": ["Our DFT code, r²SCAN+rVV10 single point with density of states (14 atoms, 48 k-points, 432-point k-mesh for the density of states): 49 s on 16 vCPUs (AMD EPYC)."]}}